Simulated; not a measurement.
{"series": "Ions by the loss of OSiMe3 from MCl(OSiMe3), in the gas", "what_changes": "the central atom, M", "about": "These values are gathered from the members' own records, and the series may have further members that aren't given here. A pair of members is compared in the methods that have both. The methods disagree on it if two put it in opposite orders, each by more than any stated margin, and it's otherwise too close to tell if one is within that margin. Signs are counted likewise. A percentage is null where the mean size is within the margin. Agreement between methods doesn't show that they're right.", "quantities": [{"quantity": "the threshold at 0 K of dissociative attachment, with the electron on what is lost, in eV", "methods_and_checks": ["A threshold is the least energy that an electron has to bring for the parts at rest, with no barrier or resonance calculated, and a negative one means that the step gives out energy. Single points in PySCF, in a triple-zeta basis with diffuse functions (quadruple zeta for CCSD(T)), on ωB97X-D3(BJ) structures, with a shared spin–orbit shift and, unless the value is vertical, zero-point energy. A member may never have been made. Each ion has the lowest form that any start reached. Other isomers weren't searched for, and may lie lower. Thresholds of attachment aren't checked against measurements."], "members": [{"member": "e⁻ + MgCl(OSiMe3) → MgCl + OSiMe3⁻", "ωB97M-V": 2.06, "PBE0-D3(BJ)": 1.92, "r²SCAN-D4": 1.91, "B2GP-PLYP-D3(BJ)": 2.02, "CCSD(T)": 2.06}, {"member": "e⁻ + AlCl(OSiMe3) → AlCl + OSiMe3⁻", "ωB97M-V": 0.58, "PBE0-D3(BJ)": 0.91, "r²SCAN-D4": 1.04, "B2GP-PLYP-D3(BJ)": 0.84, "CCSD(T)": 0.69}, {"member": "e⁻ + SeCl(OSiMe3) → SeCl + OSiMe3⁻", "ωB97M-V": -0.08, "PBE0-D3(BJ)": 0.02, "r²SCAN-D4": -0.07, "B2GP-PLYP-D3(BJ)": -0.06, "CCSD(T)": -0.11}, {"member": "e⁻ + TeCl(OSiMe3) → TeCl + OSiMe3⁻", "ωB97M-V": -0.1, "PBE0-D3(BJ)": 0.0, "r²SCAN-D4": -0.09, "B2GP-PLYP-D3(BJ)": -0.04, "CCSD(T)": -0.1}], "agreement": {"margin": 0.05, "all methods": {"on_each_member's_sign": {"agree": 2, "disagree": 0, "too_close_to_tell": 2}, "on_each_pair's_order": {"agree": 5, "disagree": 0, "too_close_to_tell": 1}}, "PBE0-D3(BJ) against ωB97M-V": {"on_each_member's_sign": {"agree": 2, "disagree": 0, "too_close_to_tell": 2}, "on_each_pair's_order": {"agree": 5, "disagree": 0, "too_close_to_tell": 1}, "mean_difference": 0.0975, "mean_absolute_difference_as_percent_of_the_mean_size": 23.8, "mean_absolute_difference_in_changes_between_members_as_percent_of_their_mean_size": 19.7}, "r²SCAN-D4 against ωB97M-V": {"on_each_member's_sign": {"agree": 4, "disagree": 0}, "on_each_pair's_order": {"agree": 5, "disagree": 0, "too_close_to_tell": 1}, "mean_difference": 0.0825, "mean_absolute_difference_as_percent_of_the_mean_size": 22.3, "mean_absolute_difference_in_changes_between_members_as_percent_of_their_mean_size": 25.6}, "B2GP-PLYP-D3(BJ) against ωB97M-V": {"on_each_member's_sign": {"agree": 3, "disagree": 0, "too_close_to_tell": 1}, "on_each_pair's_order": {"agree": 5, "disagree": 0, "too_close_to_tell": 1}, "mean_difference": 0.075, "mean_absolute_difference_as_percent_of_the_mean_size": 13.5, "mean_absolute_difference_in_changes_between_members_as_percent_of_their_mean_size": 13.2}, "CCSD(T) against ωB97M-V": {"on_each_member's_sign": {"agree": 4, "disagree": 0}, "on_each_pair's_order": {"agree": 5, "disagree": 0, "too_close_to_tell": 1}, "mean_difference": 0.02, "mean_absolute_difference_as_percent_of_the_mean_size": 5.0, "mean_absolute_difference_in_changes_between_members_as_percent_of_their_mean_size": 5.9}}}, {"quantity": "the threshold at 0 K of dissociative ionisation, in eV", "methods_and_checks": ["A threshold is the least energy that an electron has to bring for the parts at rest, with no barrier or resonance calculated, and a negative one means that the step gives out energy. Single points in PySCF, in a triple-zeta basis with diffuse functions (quadruple zeta for CCSD(T)), on ωB97X-D3(BJ) structures, with a shared spin–orbit shift and, unless the value is vertical, zero-point energy. A member may never have been made. Each ion has the lowest form that any start reached. Other isomers weren't searched for, and may lie lower. The check that follows covers only the members that are marked as within it. On 16 measured thresholds of dissociative ionisation (of halomethanes, three hydrides and three carbonyls), ωB97M-V is off by a mean of 0.25 eV (2.1%), which passes the limit of 3% that was set beforehand, as do its trends."], "members": [{"member": "e⁻ + MgCl(OSiMe3) → MgCl⁺ + OSiMe3 + 2 e⁻", "ωB97M-V": 12.58, "PBE0-D3(BJ)": 12.49, "r²SCAN-D4": 12.47, "B2GP-PLYP-D3(BJ)": 12.74, "CCSD(T)": 12.81}, {"member": "e⁻ + AlCl(OSiMe3) → AlCl⁺ + OSiMe3 + 2 e⁻", "ωB97M-V": 12.76, "PBE0-D3(BJ)": 12.78, "r²SCAN-D4": 12.79, "B2GP-PLYP-D3(BJ)": 12.94, "CCSD(T)": 12.99}, {"member": "e⁻ + SeCl(OSiMe3) → SeCl⁺ + OSiMe3 + 2 e⁻", "ωB97M-V": 12.14, "PBE0-D3(BJ)": 12.04, "r²SCAN-D4": 11.94, "B2GP-PLYP-D3(BJ)": 12.18, "CCSD(T)": 12.27}, {"member": "e⁻ + TeCl(OSiMe3) → TeCl⁺ + OSiMe3 + 2 e⁻", "ωB97M-V": 11.68, "PBE0-D3(BJ)": 11.57, "r²SCAN-D4": 11.46, "B2GP-PLYP-D3(BJ)": 11.74, "CCSD(T)": 11.8}], "agreement": {"margin": 0.05, "all methods": {"on_each_member's_sign": {"agree": 4, "disagree": 0}, "on_each_pair's_order": {"agree": 6, "disagree": 0}}, "PBE0-D3(BJ) against ωB97M-V": {"on_each_member's_sign": {"agree": 4, "disagree": 0}, "on_each_pair's_order": {"agree": 6, "disagree": 0}, "mean_difference": -0.07, "mean_absolute_difference_as_percent_of_the_mean_size": 0.7, "mean_absolute_difference_in_changes_between_members_as_percent_of_their_mean_size": 10.9}, "r²SCAN-D4 against ωB97M-V": {"on_each_member's_sign": {"agree": 4, "disagree": 0}, "on_each_pair's_order": {"agree": 6, "disagree": 0}, "mean_difference": -0.125, "mean_absolute_difference_as_percent_of_the_mean_size": 1.1, "mean_absolute_difference_in_changes_between_members_as_percent_of_their_mean_size": 22.8}, "B2GP-PLYP-D3(BJ) against ωB97M-V": {"on_each_member's_sign": {"agree": 4, "disagree": 0}, "on_each_pair's_order": {"agree": 6, "disagree": 0}, "mean_difference": 0.11, "mean_absolute_difference_as_percent_of_the_mean_size": 0.9, "mean_absolute_difference_in_changes_between_members_as_percent_of_their_mean_size": 14.1}, "CCSD(T) against ωB97M-V": {"on_each_member's_sign": {"agree": 4, "disagree": 0}, "on_each_pair's_order": {"agree": 6, "disagree": 0}, "mean_difference": 0.178, "mean_absolute_difference_as_percent_of_the_mean_size": 1.4, "mean_absolute_difference_in_changes_between_members_as_percent_of_their_mean_size": 11.7}}}, {"quantity": "the threshold at 0 K of dissociative attachment, with the electron on what remains, in eV", "methods_and_checks": ["A threshold is the least energy that an electron has to bring for the parts at rest, with no barrier or resonance calculated, and a negative one means that the step gives out energy. Single points in PySCF, in a triple-zeta basis with diffuse functions (quadruple zeta for CCSD(T)), on ωB97X-D3(BJ) structures, with a shared spin–orbit shift and, unless the value is vertical, zero-point energy. A member may never have been made. Each ion has the lowest form that any start reached. Other isomers weren't searched for, and may lie lower. Thresholds of attachment aren't checked against measurements."], "members": [{"member": "e⁻ + MgCl(OSiMe3) → MgCl⁻ + OSiMe3", "ωB97M-V": 3.34, "PBE0-D3(BJ)": 3.15, "r²SCAN-D4": 3.3, "B2GP-PLYP-D3(BJ)": 3.51, "CCSD(T)": 3.53}, {"member": "e⁻ + AlCl(OSiMe3) → AlCl⁻ + OSiMe3", "ωB97M-V": 3.46, "PBE0-D3(BJ)": 3.38, "r²SCAN-D4": 3.49, "B2GP-PLYP-D3(BJ)": 3.71, "CCSD(T)": 3.6}, {"member": "e⁻ + SeCl(OSiMe3) → SeCl⁻ + OSiMe3", "ωB97M-V": 0.42, "PBE0-D3(BJ)": 0.42, "r²SCAN-D4": 0.37, "B2GP-PLYP-D3(BJ)": 0.53, "CCSD(T)": 0.5}, {"member": "e⁻ + TeCl(OSiMe3) → TeCl⁻ + OSiMe3", "ωB97M-V": 0.49, "PBE0-D3(BJ)": 0.48, "r²SCAN-D4": 0.44, "B2GP-PLYP-D3(BJ)": 0.66, "CCSD(T)": 0.62}], "agreement": {"margin": 0.05, "all methods": {"on_each_member's_sign": {"agree": 4, "disagree": 0}, "on_each_pair's_order": {"agree": 6, "disagree": 0}}, "PBE0-D3(BJ) against ωB97M-V": {"on_each_member's_sign": {"agree": 4, "disagree": 0}, "on_each_pair's_order": {"agree": 6, "disagree": 0}, "mean_difference": -0.07, "mean_absolute_difference_as_percent_of_the_mean_size": 3.6, "mean_absolute_difference_in_changes_between_members_as_percent_of_their_mean_size": 5.3}, "r²SCAN-D4 against ωB97M-V": {"on_each_member's_sign": {"agree": 4, "disagree": 0}, "on_each_pair's_order": {"agree": 6, "disagree": 0}, "mean_difference": -0.0275, "mean_absolute_difference_as_percent_of_the_mean_size": 2.2, "mean_absolute_difference_in_changes_between_members_as_percent_of_their_mean_size": 2.1}, "B2GP-PLYP-D3(BJ) against ωB97M-V": {"on_each_member's_sign": {"agree": 4, "disagree": 0}, "on_each_pair's_order": {"agree": 6, "disagree": 0}, "mean_difference": 0.175, "mean_absolute_difference_as_percent_of_the_mean_size": 9.1, "mean_absolute_difference_in_changes_between_members_as_percent_of_their_mean_size": 3.5}, "CCSD(T) against ωB97M-V": {"on_each_member's_sign": {"agree": 4, "disagree": 0}, "on_each_pair's_order": {"agree": 6, "disagree": 0}, "mean_difference": 0.135, "mean_absolute_difference_as_percent_of_the_mean_size": 7.0, "mean_absolute_difference_in_changes_between_members_as_percent_of_their_mean_size": 2.8}}}]}